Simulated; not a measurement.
{"formula": "Cs2ZnGe3Te8", "space_group": "P2_12_12_1", "property": "a calculation that gave no result", "of": "relaxed structure and ground state", "method": {"name": "r²SCAN", "program": "ABINIT 10.8.3", "in_general": "The crystal is relaxed with density functional theory in ABINIT, a plane-wave PAW code, using r²SCAN, a meta-GGA functional, with spin. DFT starts from a learned potential's guess (PET-MAD or PET-OMat) where that lies near the starting structure, and from the starting structure too where the guess goes far. A few collinear magnetic orders are tried wherever a moment survives, and the relaxation keeps the starting symmetry unless such an order lowers it. All this is at 0 K, for perfectly ordered crystals, without zero-point energy, spin–orbit coupling, a Hubbard U or long-range dispersion forces. ABINIT's PAW files are the JTH set, which was made with PBE."}, "notes": ["Its times may leave out other runs that it had begun."], "structure": {"relaxed_in": null, "starting_structure": "a measured one from the Crystallography Open Database", "before_relaxation": {"space_group": "P2_12_12_1", "cell": {"a": 8.134, "b": 13.114, "c": 18.826}, "sites": [["Cs", "4a", 0.2474, 0.1158, 0.4498], ["Cs", "4a", 0.2467, 0.8198, 0.3487], ["Zn", "4a", 0.0118, 0.0002, 0.1543], ["Ge", "4a", 0.004, 0.5141, 0.847], ["Ge", "4a", 0.2366, 0.57, 0.517], ["Ge", "4a", 0.2428, 0.5558, 0.1761], ["Te", "4a", 0.0087, 0.8841, 0.5472], ["Te", "4a", 0.0134, 0.8905, 0.7621], ["Te", "4a", 0.0201, 0.1203, 0.268], ["Te", "4a", 0.0296, 0.1245, 0.0426], ["Te", "4a", 0.2394, 0.3754, 0.5457], ["Te", "4a", 0.2402, 0.3736, 0.3427], ["Te", "4a", 0.2434, 0.1342, 0.6518], ["Te", "4a", 0.2457, 0.3614, 0.1473]]}}, "notes_on_the_results": {"notes": ["Our own script stopped ABINIT's run of band energies, because its log had been silent for 30 minutes. But ABINIT logs only the first k-point of such a run, so it was probably still working. That is listed as an error, though the stop was ours."]}, "run_times": {"this_calculation": ["The learned potential PET-MAD, first guess at the structure, which DFT may not use (56 atoms): 23 s on 4 vCPUs (AMD EPYC).", "ABINIT, r²SCAN single point (56 atoms, 4 k-points, spin-polarised, light settings): 34 min on 32 vCPUs (AMD EPYC).", "The learned potential PET-OMat, finite-difference Hessian to precondition DFT's relaxation, 2 runs (56 atoms): 15 to 24 s each on 4 vCPUs.", "ABINIT, r²SCAN relaxation, 2 runs (56 atoms): 2.1 h (12 k-points, 3 steps) and 2.5 h (6 k-points, 8 steps) on 32 vCPUs (Intel Xeon).", "ABINIT, r²SCAN single point, unfinished (56 atoms, 16 k-points): 36 min on 32 vCPUs (Intel Xeon).", "ABINIT, r²SCAN single point with band energies, unfinished (56 atoms, 12 k-points): 60 min on 32 vCPUs (AMD EPYC).", "Together these used 215 vCPU-hours."]}}